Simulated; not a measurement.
{"formula": "La2Ti2O7", "space_group": "C2/m", "property": "elastic stiffness", "method": {"name": "r²SCAN, from the stresses under strains of about 1% with the atoms relaxed, at 0 K", "program": "dft", "known_error": "In our tests of r²SCAN on semiconductors and insulators without moments, the bulk modulus was typically 6% from the measured one (167 crystals), and the shear modulus 4%, mostly too high (57)."}, "notes": ["The constants are the independent ones, in Voigt's notation, with x along a and y in the plane of a and b.", "The first three moduli are a polycrystal's, as Hill's means of Reuss's and Voigt's bounds, and they give the sound speeds and the Debye temperature. The hydrostatic bulk modulus is a single crystal's, in the limit of zero pressure. The minimum conductivity is Cahill's estimate of what vibrations alone would carry in the same solid fully disordered, at high temperature, and isn't the crystal's.", "An elastically stable crystal can still have unstable vibrations.", "The remaining notes are on the crystal's structure and ground state.", "In a wide-gap oxide of Ti, V, Nb, Ta, Mo or W, the gap in r²SCAN is typically 0 to 15% below the measured edge of absorption, by our tests."], "caution": "Some of these results are doubtful; see the notes after them.", "values": {"bulk_modulus_GPa": 92.6, "shear_modulus_GPa": 25.6, "young_modulus_GPa": 70.3, "poisson_ratio": 0.37, "elastically_stable": true, "elastic_constants_GPa": {"C11": 187, "C12": 85.4, "C13": 92.4, "C22": 108, "C23": 77.6, "C33": 129, "C44": 35.3, "C55": 46.0, "C66": 29.2, "C15": -4.0, "C25": 32.5, "C35": 9.7, "C46": 23.9}, "density_g_per_cm3": 4.44, "hydrostatic_bulk_modulus_GPa": 81.4, "bulk_modulus_bounds_GPa": [81.4, 104], "shear_modulus_bounds_GPa": [17.8, 33.3], "universal_anisotropy_index": 4.6, "bulk_over_shear_modulus": 3.62, "young_moduli_along_x_y_z_GPa": [89.2, 34.3, 64.0], "linear_compressibilities_along_x_y_z_per_TPa": [-0.99, 10.5, 2.73], "longitudinal_sound_speed_km_per_s": 5.34, "transverse_sound_speed_km_per_s": 2.4, "mean_sound_speed_km_per_s": 2.71, "debye_temperature_K": 317, "minimum_lattice_thermal_conductivity_W_per_m_K": 0.87}, "measured": ["Measured on La2Ti2O7 (P21): density 5.6 g/cm³.", "Measured on La2Ti2O7 (monoclinic layered perovskite, P21): density 5.78 g/cm³ (theoretical density from unit cell)."], "structure": {"cell": {"a": 7.484, "b": 9.592, "c": 5.157, "beta": 101.18}, "sites": [["La", "4g", 0, 0.3005, 0], ["Ti", "4i", 0.2292, 0, 0.418], ["O", "2c", 0, 0, 0.5], ["O", "4i", 0.3955, 0, 0.725], ["O", "8j", 0.2437, 0.1552, 0.2221]], "relaxed_in": "r²SCAN", "starting_structure": "a calculated one from the Alexandria database"}, "ground_state": {"method": "r²SCAN", "program": "dft", "energy_above_hull_meV_per_atom": 88, "magnetic_order": "none"}, "notes_on_the_results": {"notes": ["The crystal is so anisotropic that its polycrystal's shear modulus, and what follows from that, is only a rough guide.", "The remaining notes are on the crystal's structure and ground state.", "The crystal lies 88 meV per atom above another structure of this formula, a measured one (COD 1001022) in space group P2_1."]}, "run_times": {"this_property": ["r²SCAN relaxation in a fixed cell for the elastic constants, 9 runs (11 atoms, 120 k-points): from 8 s (2 steps) to 16 s (5 steps) on 16 vCPUs (AMD EPYC), summing to 1.9 min."]}}